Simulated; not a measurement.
{"material": "amorphous Al₆₁Ti₃₉ oxide", "family": "optical oxide films and glasses", "design": {"base": "Al", "second": "Ti", "second_percent": 39, "third": null, "third_percent": 0, "fourth": null, "fourth_percent": 0}, "nominal_atomic_percent": {"Al": 22.63, "O": 62.89, "Ti": 14.47}, "method": "One cell of this glass, which learned potentials quenched from the melt and DFT then relaxed. One cell's values scatter about the glass's. Springs kept the hot anions from pairing. So fast a quench leaves more disorder than a real glass has, and the composition may really crystallise or unmix. VASP then calculated the cells in r²SCAN+rVV10 at one k-point, without spin. A learned potential proposes how the ions follow a strain or a field, and directions in which it slides are pinned. That can leave one cell's modulus a fifth too high. The moduli are Voigt's averages, an upper bound. Neighbours are counted within 1.32 times the cation's usual distance to its three nearest anions, and their means are over the cations. The mean bond length averages each kind of bond's median. The formation energy is from the elements' crystals and molecules, with no correction. The electrons' responses are plain r²SCAN's. The spectrum is of independent electrons on a finer mesh, with the empty bands raised by HSE06's shift. Tauc's line is fitted where α is 30,000 to 200,000 per cm, and no gap is given where it ends well below the cells' lowest transitions. The index is at 633 nm, from ε∞ in a finite field, with that spectrum's dispersion.", "check_against_measurements": {"summary": "Against measurements on dense films and bulk glasses of oxides and oxynitrides, this method's mean error, and its root-mean-square error in a change, were: density 1% low and 5% (45 cases); Young's modulus 18% low and 21% (29 cases); index 1% high and 3% (34 cases); dielectric constant κ 3% low and 37% (76 cases); Tauc gap 13% low and 23% (31 cases, and 1 with no value). Over amorphous materials of all sorts, they were 1% high and 2% for 50 bond lengths, and 1% high and 13% for 53 coordination numbers. No formation energy or thermal conductivity was compared.", "properties": {"density": {"bar": "met", "least_change_taken_as_resolved": "12%"}, "Young's modulus": {"bar": "missed, with an error in a change of 21% (23% among films), against a bar of 11% and 64% for predicting no change", "least_change_taken_as_resolved": "26%"}, "refractive index": {"bar": "missed, with an error in a change of 4.1% among films, against a bar of 3.5% and 19% for predicting no change", "least_change_taken_as_resolved": "7%"}, "dielectric constant κ": {"bar": "missed, with an error in a change of 37% (45% among films), against a bar of 15% and 90% for predicting no change", "least_change_taken_as_resolved": "57%"}, "Tauc gap": {"bar": "missed, with an error in a change of 23%, against a bar of 9% and 39% for predicting no change", "least_change_taken_as_resolved": "26%"}, "mean bond length": {"bar": "missed, with an error in a change of 2.7% among films, against a bar of 2% and 22% for predicting no change", "least_change_taken_as_resolved": "4%"}, "mean coordination number": {"bar": "missed, with an error in a change of 13% (15% among films), against a bar of 10% and 69% for predicting no change", "least_change_taken_as_resolved": "17%"}}}, "atoms_in_the_cell": {"Al": 22, "O": 61, "Ti": 14}, "density_g_per_cm3": 3.678, "youngs_modulus_gpa": 180.667, "mean_coordination": 5.167, "mean_bond_length_angstrom": 1.876, "formation_energy_ev_per_atom": -3.267, "bulk_modulus_gpa": 148.449, "shear_modulus_gpa": 69.639, "failures": [], "structure_from_the_learned_potential": {"cubic_cell_side_angstrom": 10.05, "positions_angstrom": {"Al": [[8.759, 2.746, 9.025], [6.438, 3.648, 7.419], [5.415, 1.16, 5.389], [3.024, 6.808, 0.595], [8.458, 1.39, 6.06], [9.345, 3.608, 4.121], [7.588, 3.014, 1.554], [9.477, 4.846, 7.108], [9.67, 8.815, 5.01], [9.677, 0.789, 1.165], [7.273, 8.502, 6.838], [5.677, 6.248, 5.523], [4.548, 1.618, 2.681], [4.805, 3.922, 0.347], [8.414, 6.296, 4.466], [3.961, 1.865, 8.055], [1.002, 0.515, 8.603], [0.206, 4.93, 1.221], [5.999, 1.154, 0.068], [2.238, 2.305, 0.894], [3.278, 9.459, 9.656], [6.189, 3.794, 4.26]], "O": [[5.213, 2.289, 6.843], [8.662, 9.677, 6.298], [9.683, 1.157, 9.488], [5.493, 0.054, 3.692], [3.239, 0.343, 2.87], [1.663, 6.11, 1.581], [8.993, 3.831, 0.595], [9.778, 2.176, 5.077], [8.567, 1.546, 2.246], [9.836, 7.232, 3.854], [7.284, 9.122, 1.573], [0.071, 3.438, 8.043], [1.168, 1.311, 1.835], [2.866, 3.29, 7.75], [0.869, 9.861, 4.264], [9.288, 6.53, 0.859], [4.218, 5.406, 6.384], [5.284, 4.701, 8.664], [6.259, 4.241, 1.336], [7.877, 2.403, 7.381], [7.73, 3.663, 3.363], [4.969, 2.528, 4.17], [7.584, 6.509, 2.906], [3.907, 0.044, 8.056], [4.251, 7.759, 9.517], [8.355, 9.137, 3.75], [7.188, 1.45, 4.822], [3.58, 0.259, 5.483], [7.365, 7.154, 5.556], [0.242, 4.603, 2.992], [0.053, 5.985, 8.442], [5.655, 7.341, 7.296], [4.225, 5.529, 1.003], [8.116, 7.726, 8.248], [4.851, 2.359, 9.474], [9.117, 4.922, 5.359], [7.352, 2.256, 9.934], [1.178, 0.951, 6.949], [5.017, 7.706, 2.157], [6.595, 9.732, 9.167], [4.711, 7.74, 4.94], [5.491, 5.405, 3.799], [6.742, 6.785, 0.353], [5.98, 9.686, 6.354], [6.161, 1.645, 1.889], [3.075, 7.59, 7.077], [2.385, 2.779, 4.978], [9.99, 9.153, 1.622], [2.403, 7.95, 3.443], [1.506, 3.825, 0.297], [2.634, 5.34, 4.258], [2.393, 1.171, 9.551], [2.574, 6.001, 8.996], [7.886, 4.815, 8.1], [6.477, 4.508, 5.852], [4.696, 10.004, 0.646], [3.731, 2.826, 1.608], [1.46, 8.874, 8.742], [2.492, 8.558, 0.995], [0.418, 7.805, 6.27], [1.377, 5.127, 6.662]], "Ti": [[1.32, 7.351, 7.677], [2.789, 4.381, 5.79], [1.613, 1.203, 5.285], [4.248, 8.968, 6.57], [1.705, 9.479, 2.451], [4.412, 6.275, 8.1], [7.304, 0.446, 3.168], [5.93, 8.548, 0.23], [4.261, 8.662, 3.479], [1.642, 4.339, 8.556], [5.85, 5.94, 2.048], [8.239, 6.324, 9.253], [8.573, 7.897, 2.051], [1.454, 6.284, 3.383]]}}, "structure_relaxed_by_dft": {"cubic_cell_side_angstrom": 10.037, "positions_angstrom": {"Al": [[8.747, 2.735, 9.01], [6.441, 3.645, 7.411], [5.408, 1.164, 5.382], [3.019, 6.798, 0.592], [8.443, 1.381, 6.047], [9.343, 3.588, 4.108], [7.579, 3.023, 1.549], [9.467, 4.837, 7.097], [9.643, 8.784, 5.001], [9.657, 0.796, 1.168], [7.259, 8.488, 6.835], [5.675, 6.248, 5.523], [4.525, 1.633, 2.694], [4.783, 3.913, 0.354], [8.405, 6.267, 4.455], [3.968, 1.866, 8.032], [1.003, 0.506, 8.596], [0.221, 4.919, 1.218], [5.983, 1.16, 0.079], [2.224, 2.304, 0.91], [3.277, 9.453, 9.658], [6.184, 3.803, 4.261]], "O": [[5.225, 2.287, 6.838], [8.641, 9.66, 6.28], [9.669, 1.154, 9.477], [5.471, 0.062, 3.687], [3.22, 0.36, 2.88], [1.667, 6.095, 1.573], [8.98, 3.838, 0.589], [9.763, 2.149, 5.058], [8.542, 1.551, 2.241], [9.821, 7.21, 3.838], [7.268, 9.126, 1.563], [0.074, 3.425, 8.027], [1.144, 1.329, 1.864], [2.862, 3.266, 7.733], [0.875, 9.814, 4.267], [9.293, 6.526, 0.864], [4.214, 5.401, 6.371], [5.284, 4.69, 8.65], [6.242, 4.235, 1.334], [7.876, 2.402, 7.365], [7.722, 3.672, 3.36], [4.952, 2.548, 4.178], [7.581, 6.504, 2.894], [3.886, 0.053, 8.051], [4.247, 7.753, 9.496], [8.343, 9.119, 3.731], [7.172, 1.451, 4.813], [3.58, 0.291, 5.488], [7.372, 7.15, 5.543], [0.257, 4.583, 2.986], [0.067, 5.964, 8.439], [5.655, 7.314, 7.278], [4.228, 5.529, 0.997], [8.096, 7.723, 8.258], [4.824, 2.353, 9.47], [9.119, 4.902, 5.351], [7.334, 2.261, 9.918], [1.194, 0.946, 6.945], [5.013, 7.69, 2.14], [6.575, 9.738, 9.138], [4.7, 7.742, 4.931], [5.498, 5.416, 3.798], [6.756, 6.787, 0.37], [5.962, 9.672, 6.349], [6.141, 1.657, 1.897], [3.068, 7.583, 7.063], [2.361, 2.778, 4.948], [9.979, 9.15, 1.611], [2.401, 7.93, 3.438], [1.503, 3.816, 0.288], [2.659, 5.329, 4.235], [2.372, 1.141, 9.584], [2.577, 5.99, 8.986], [7.882, 4.816, 8.09], [6.478, 4.515, 5.85], [4.703, 9.982, 0.657], [3.716, 2.838, 1.618], [1.453, 8.849, 8.735], [2.498, 8.546, 1.009], [0.384, 7.777, 6.269], [1.393, 5.116, 6.649]], "Ti": [[1.318, 7.336, 7.665], [2.796, 4.362, 5.761], [1.598, 1.198, 5.268], [4.23, 8.97, 6.558], [1.69, 9.475, 2.455], [4.397, 6.252, 8.086], [7.277, 0.446, 3.154], [5.933, 8.537, 0.214], [4.25, 8.642, 3.457], [1.639, 4.322, 8.532], [5.856, 5.935, 2.038], [8.25, 6.308, 9.248], [8.56, 7.889, 2.04], [1.461, 6.271, 3.376]]}}, "run_times": ["melt and quench on the learned potential PET-MAD-S 1.6, 3 runs (97 atoms): 4,388 to 8,118 s each on 4 vCPUs (AMD EPYC).", "r²SCAN+rVV10 relaxation in VASP, 6 runs (97 atoms): 551 to 2,260 s each on 16 vCPUs (AMD EPYC, Intel Xeon).", "r²SCAN response to a field in VASP, 4 runs (97 atoms): 695 to 1,225 s each on 16 vCPUs (AMD EPYC, Intel Xeon).", "r²SCAN+rVV10 force constants in VASP, 4 runs (97 atoms): 484 to 1,471 s each on 16 vCPUs (AMD EPYC, Intel Xeon).", "r²SCAN+rVV10 elastic constants in VASP, 6 runs (97 atoms): 573 to 1,607 s each on 16 vCPUs (AMD EPYC, Intel Xeon).", "HSE06 levels in VASP, 4 runs (97 atoms): 101 to 174 s each on 16 vCPUs (AMD EPYC, Intel Xeon).", "r²SCAN optical spectrum in VASP, 4 runs (97 atoms): 309 to 544 s each on 16 vCPUs (AMD EPYC, Intel Xeon).", "melt and quench on the learned potential PET-MAD-S 1.6 (with VASP's single points, to correct its pressure), 3 runs (97 atoms): 3,402 to 4,577 s each on 4 vCPUs (AMD EPYC, Intel Xeon)."]}